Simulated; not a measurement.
{"material": "amorphous As₂₉Sb₁₀In₉Se₅₂", "family": "selector and phase-change alloys", "design": {"base": "Se", "second": "Sb", "second_percent": 10, "third": "As", "third_percent": 29, "fourth": "In", "fourth_percent": 9}, "nominal_atomic_percent": {"As": 29.0, "In": 9.0, "Sb": 10.0, "Se": 52.0}, "method": "One cell of this glass, which learned potentials quenched from the melt and DFT then relaxed. One cell's values scatter about the glass's. The melts were cooled under a load, which was chosen to bring six trial glasses near their measured densities. So fast a quench leaves more disorder than a real glass has, and the composition may really crystallise or unmix. VASP then calculated the cells in r²SCAN+rVV10 at one k-point, without spin. A cell counts as relaxed if no force is over 0.15 eV/Å. A learned potential proposes how the ions follow a strain or a field, and directions in which it slides are pinned. That can leave one cell's modulus a fifth too high. The moduli are Voigt's averages, an upper bound. Neighbours are counted within 0.4 Å of the sum of their covalent radii but not across four-membered rings, and their means are over the atoms. The mean bond length averages each kind of bond's median. The formation energy is from the elements' crystals and molecules, whose runs had their own cutoff and k-meshes, with no correction. The electrons' responses are plain r²SCAN's. The spectrum is of independent electrons on a finer mesh, with the empty bands raised by HSE06's shift. Tauc's line is fitted where α is 100,000 to 400,000 per cm. The index is at 1550 nm, from that spectrum alone. The index leaves out the defects' absorption, below the Tauc gap or under 0.25 eV in r²SCAN. A nearly gapless cell's index can be a fifth from the others'.", "check_against_measurements": {"summary": "Against measurements on chalcogenide films and glasses, this method's mean error, and its root-mean-square error in a change, were: density 3% low and 4% (32 cases, and 1 with no value); Young's modulus 14% low and 20% (32 cases); index 7% high and 11% (18 cases); dielectric constant κ 4% high and 24% (8 cases, and 2 with no value); Tauc gap 22% low and 29% (27 cases). Over amorphous materials of all sorts, they were 1% high and 2% for 50 bond lengths, and 1% high and 13% for 53 coordination numbers. Between like materials the Tauc gap did no better than predicting no change. There were too few cases to judge dielectric constant κ. No formation energy or thermal conductivity was compared.", "properties": {"density": {"bar": "met", "least_change_taken_as_resolved": "10%"}, "Young's modulus": {"bar": "missed, with an error in a change of 20%, against a bar of 13% and 44% for predicting no change", "least_change_taken_as_resolved": "22%"}, "refractive index": {"bar": "missed, with an error in a change of 11%, against a bar of 3.5% and 22% for predicting no change", "least_change_taken_as_resolved": "13%"}, "mean bond length": {"bar": "missed, with an error in a change of 2.7% among films, against a bar of 2% and 22% for predicting no change", "least_change_taken_as_resolved": "4%"}, "mean coordination number": {"bar": "missed, with an error in a change of 13% (15% among films), against a bar of 10% and 69% for predicting no change", "least_change_taken_as_resolved": "17%"}}, "failed": {"Tauc gap, between like materials": "an error in a change of 29%, against a bar of 9% and 24% for predicting no change"}}, "atoms_in_the_cell": {"As": 29, "In": 9, "Sb": 10, "Se": 52}, "density_g_per_cm3": 4.934, "youngs_modulus_gpa": 21.334, "mean_coordination": 2.88, "mean_bond_length_angstrom": 2.572, "formation_energy_ev_per_atom": -0.165, "static_dielectric_constant": 19.42, "refractive_index": 3.195, "tauc_gap_ev": 1.217, "bulk_modulus_gpa": 17.988, "shear_modulus_gpa": 8.191, "electronic_dielectric_constant": 9.581, "hse06_gap_between_levels_at_gamma_ev": 1.297, "failures": [], "structure_from_the_learned_potential": {"cubic_cell_side_angstrom": 14.086, "positions_angstrom": {"As": [[8.773, 12.011, 13.7], [4.762, 8.393, 11.285], [9.606, 3.991, 9.259], [13.671, 3.709, 12.183], [10.979, 14.049, 2.254], [8.301, 0.379, 8.505], [4.344, 9.141, 4.176], [9.445, 12.41, 11.254], [11.385, 6.938, 3.05], [3.923, 6.742, 3.548], [3.665, 9.082, 7.993], [0.273, 3.769, 5.343], [8.853, 2.49, 7.38], [7.635, 7.625, 1.794], [10.973, 5.096, 4.717], [3.113, 6.83, 9.041], [2.714, 11.96, 13.732], [7.172, 13.21, 3.714], [10.537, 13.587, 5.799], [3.387, 12.448, 7.059], [5.874, 0.781, 8.374], [2.227, 0.061, 8.517], [3.073, 5.585, 6.915], [12.398, 8.354, 4.812], [10.582, 11.714, 3.053], [11.454, 7.394, 13.617], [5.198, 13.934, 6.195], [6.761, 9.31, 12.525], [8.593, 0.627, 10.956]], "In": [[10.947, 8.062, 10.141], [5.644, 4.365, 9.844], [2.853, 1.633, 12.083], [5.097, 0.472, 1.011], [9.697, 7.627, 6.836], [8.688, 11.451, 8.757], [12.117, 0.452, 13.132], [13.626, 10.802, 0.77], [12.855, 1.506, 8.61]], "Sb": [[12.58, 3.151, 2.305], [2.935, 2.876, 7.493], [5.737, 5.921, 6.062], [6.058, 13.79, 11.179], [2.472, 4.232, 1.595], [0.859, 9.269, 11.445], [5.335, 4.131, 0.746], [13.853, 8.398, 7.915], [7.881, 6.939, 11.97], [14.01, 11.601, 5.884]], "Se": [[2.546, 9.033, 5.83], [5.283, 6.119, 12.058], [1.878, 10.299, 8.963], [6.127, 5.967, 2.827], [5.97, 8.924, 0.662], [10.976, 12.047, 7.54], [13.748, 9.981, 3.698], [13.164, 13.7, 1.306], [6.083, 2.365, 2.469], [11.267, 2.622, 10.373], [10.142, 9.062, 12.507], [2.486, 0.296, 0.371], [10.15, 9.206, 4.87], [5.029, 12.66, 2.882], [2.636, 6.858, 1.587], [0.12, 1.461, 11.525], [10.137, 3.597, 3.02], [11.03, 10.507, 1.063], [6.194, 6.551, 8.518], [8.823, 5.429, 5.758], [3.145, 3.571, 10.101], [2.063, 12.8, 5.075], [6.787, 12.143, 5.884], [6.363, 12.568, 13.514], [11.844, 3.119, 13.802], [11.076, 1.814, 6.576], [0.248, 3.554, 7.836], [1.164, 6.064, 5.558], [12.779, 13.706, 4.901], [0.793, 6.776, 9.746], [6.178, 8.481, 5.554], [3.093, 8.892, 12.884], [13.778, 8.244, 13.795], [8.478, 6.008, 0.227], [6.178, 11.713, 9.474], [0.575, 11.865, 12.561], [12.617, 9.969, 9.587], [11.628, 6.044, 11.666], [2.195, 2.634, 4.697], [8.654, 8.789, 8.922], [11.825, 6.577, 7.952], [1.844, 4.211, 13.127], [3.02, 13.425, 10.618], [2.016, 10.961, 1.676], [8.239, 11.358, 2.612], [11.767, 12.696, 11.335], [14.047, 13.277, 8.525], [13.337, 5.642, 2.333], [9.505, 0.178, 0.276], [5.858, 3.019, 7.427], [7.902, 3.543, 10.905], [5.354, 2.154, 12.844]]}}, "structure_relaxed_by_dft": {"cubic_cell_side_angstrom": 14.213, "positions_angstrom": {"As": [[8.948, 12.05, 13.798], [4.831, 8.439, 11.251], [9.664, 4.022, 9.385], [13.772, 3.744, 12.311], [11.135, 14.146, 2.288], [8.383, 0.344, 8.588], [4.396, 9.236, 4.19], [9.584, 12.528, 11.356], [11.491, 7.011, 3.142], [3.991, 6.852, 3.532], [3.67, 9.134, 7.989], [0.108, 3.796, 5.621], [8.983, 2.471, 7.475], [7.654, 7.785, 1.681], [11.051, 5.167, 4.814], [3.151, 6.914, 9.111], [2.741, 12.045, 13.862], [7.194, 13.356, 3.694], [10.665, 13.696, 5.895], [3.406, 12.615, 7.136], [5.926, 0.798, 8.481], [2.214, 0.104, 8.6], [3.068, 5.636, 6.969], [12.495, 8.448, 4.916], [10.665, 11.794, 3.114], [11.575, 7.507, 13.74], [5.233, 14.127, 6.273], [6.804, 9.416, 12.558], [8.636, 0.58, 11.059]], "In": [[11.061, 8.128, 10.225], [5.729, 4.403, 9.858], [2.898, 1.632, 12.156], [5.153, 0.517, 1.0], [9.77, 7.68, 6.929], [8.815, 11.525, 8.871], [12.241, 0.46, 13.273], [13.745, 10.901, 0.767], [12.986, 1.479, 8.853]], "Sb": [[12.784, 3.229, 2.355], [2.906, 2.928, 7.611], [5.735, 5.976, 6.068], [6.151, 13.807, 11.304], [2.505, 4.367, 1.551], [0.87, 9.348, 11.512], [5.407, 4.195, 0.689], [13.972, 8.493, 7.983], [7.983, 7.053, 12.043], [14.146, 11.686, 5.957]], "Se": [[2.558, 9.105, 5.82], [5.384, 6.186, 12.04], [1.866, 10.356, 8.964], [6.229, 6.105, 2.822], [5.901, 8.915, 0.514], [11.102, 12.093, 7.589], [13.806, 10.089, 3.746], [13.307, 13.766, 1.308], [6.047, 2.467, 2.491], [11.328, 2.688, 10.52], [10.262, 9.186, 12.594], [2.533, 0.255, 0.334], [10.21, 9.246, 4.92], [5.061, 12.803, 2.833], [2.666, 7.004, 1.597], [0.126, 1.475, 11.647], [10.325, 3.624, 3.1], [11.139, 10.565, 1.142], [6.276, 6.601, 8.49], [8.871, 5.472, 5.835], [3.215, 3.624, 10.221], [2.087, 12.884, 5.134], [6.803, 12.344, 5.887], [6.574, 12.701, 13.661], [11.985, 3.148, 13.964], [11.233, 1.76, 6.741], [0.297, 3.573, 8.138], [1.076, 6.087, 5.75], [12.866, 13.76, 4.912], [0.836, 6.863, 9.807], [6.186, 8.56, 5.607], [3.115, 8.841, 12.861], [13.894, 8.352, 13.898], [8.547, 6.129, 0.17], [6.271, 11.788, 9.569], [0.618, 11.954, 12.676], [12.702, 10.062, 9.624], [11.715, 6.114, 11.813], [1.911, 2.59, 4.878], [8.721, 8.859, 9.027], [11.91, 6.633, 8.036], [1.841, 4.235, 13.255], [3.112, 13.603, 10.652], [2.024, 11.009, 1.661], [8.293, 11.488, 2.627], [11.902, 12.914, 11.38], [14.201, 13.386, 8.567], [13.486, 5.71, 2.458], [9.685, 0.112, 0.295], [5.961, 3.009, 7.501], [7.933, 3.568, 11.01], [5.386, 2.179, 13.009]]}}, "run_times": ["melt and quench on a learned NEP in LAMMPS, and an anneal on PET-MAD-S 1.6, 6 runs (100 atoms): 881 to 911 s each on 4 vCPUs (AMD EPYC).", "r²SCAN+rVV10 relaxation in VASP, 6 runs (100 atoms): 358 to 1,137 s each on 16 vCPUs (AMD EPYC, Intel Xeon).", "r²SCAN response to a field in VASP, 4 runs (100 atoms): 1,988 to 4,661 s each on 16 vCPUs (AMD EPYC).", "r²SCAN+rVV10 force constants in VASP, with no result: 316 s on 16 vCPUs (AMD EPYC).", "r²SCAN+rVV10 elastic constants in VASP, 6 runs (100 atoms): 703 to 1,018 s each on 16 vCPUs (AMD EPYC, Intel Xeon).", "HSE06 levels in VASP, 4 runs (100 atoms): 167 to 285 s each on 16 vCPUs (AMD EPYC, Intel Xeon).", "r²SCAN optical spectrum in VASP, 4 runs (100 atoms): 319 to 859 s each on 16 vCPUs (AMD EPYC, Intel Xeon).", "r²SCAN+rVV10 force constants in VASP, 3 runs (100 atoms): 540 to 1,386 s each on 16 vCPUs (AMD EPYC, Intel Xeon)."]}